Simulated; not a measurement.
{"formula": "InAl2As3", "space_group": "Cc", "property": "point defect", "of": {"defect": "In on Al's site", "site": ["Al", "4a", 0.0007, 0.2534, 0.5007]}, "method": {"name": "DD-RSH-CAM supercell at one k-point, with the atoms held where r²SCAN+rVV10 left them after a search in PBEsol, and corrected for its size", "program": "VASP 6.6.1, with our DFT code for the band gap and the permittivities, and pydefect 0.10.1 for the correction", "known_error": "This sort of defect wasn't checked systematically, but donors' levels deeper than 0.1 eV were 0.4 eV from measured ones on average, and anion vacancies' 0.2 eV."}, "notes": ["Charges from +2 to −2 were calculated, in a supercell of 48 atoms whose images lie 10.8 Å apart. There, at one mean-value k-point, away from Γ, VASP relaxed 13 defect structures with PBEsol, and then, with r²SCAN+rVV10, the best at each charge that the defect held. A relaxation stops, often at its first step in the second functional, once it is predicted to gain under 4 meV more in the first or 8 meV in the second, and that gain is counted. One that runs out of steps may have up to 50 meV left. The size correction (after Kumagai and Oba) uses a static permittivity of 11.4 to 11.6 by axis. Of two sites it is on the one that is lowest at a charge of 0, by 0.02 eV in PBEsol. Its other charges were started only there, and on another site its levels may differ.", "An electron that might trap itself beside it wasn't sought. Only the nearest neighbours are listed, so longer bonds may be left out.", "The remaining notes are on the crystal's structure and ground state.", "The gap in r²SCAN+rVV10 is typically 20 to 30% too narrow, by our tests."], "values": {"host_band_gap_eV": 2.17, "stable_charges": [0], "transition_levels": []}, "structure": {"cell": {"a": 7.094, "b": 12.304, "c": 7.09, "beta": 109.35}, "sites": [["In", "4a", 0, 0.0862, 0], ["Al", "4a", 0.0007, 0.2534, 0.5007], ["Al", "4a", 0.0006, 0.4172, 1], ["As", "4a", 0.1075, 0.4178, 0.3675], ["As", "4a", 0.1329, 0.2605, 0.8693], ["As", "4a", 0.1367, 0.0926, 0.3901]], "relaxed_in": "r²SCAN+rVV10", "starting_structure": "a calculated one from the Alexandria database"}, "ground_state": {"method": "r²SCAN+rVV10", "program": "our DFT code", "energy_above_hull_meV_per_atom": 3, "magnetic_order": "none"}, "notes_on_the_results": {"notes": ["VASP then ran DD-RSH-CAM on one of the defect's structures and on the perfect cell, with the atoms held. Those are the states that were stable in r²SCAN or might become so, and the hybrid hasn't tested any other charge. The valence-band top is the perfect cell's highest level, moved by r²SCAN's step from its k-point to the true top, and the gap of 2.2 eV is DD-RSH-CAM's by our DFT code. DD-RSH-CAM's share of exact exchange falls from 100% at short range to 11% at long range, which is the inverse of the crystal's electronic permittivity, and is half way between at 0.4 Å.", "The defect is neutral at every Fermi level, with no level found in the gap. No positive state was found to be stable in the gap. No negative state was found to be stable in the gap.", "Counting from the valence-band top, the study from r²SCAN+rVV10's energies, in HSE06's gap of 2.0 eV, has no level in the gap.", "At a charge of 0, it has 4 As at 2.59 to 2.62 Å, where Al had 4 As at 2.44 to 2.47 Å."]}, "run_times": {"this_property": ["Our DFT code, r²SCAN DFPT permittivity and Born charges with their ground state (12 atoms, 60 k-points, 6×6×6 k-mesh for the density and further k-points of its own for the field's response): 7 s on one H100 GPU.", "Our DFT code, RPA@r²SCAN dielectric matrix at one q-point with its ground state (12 atoms, 3 k-points, 1,218 empty bands, 150 eV screening cutoff): 51 s on 16 vCPUs (Intel Xeon).", "Our DFT code, DD-RSH-CAM single point (12 atoms, 36 k-points): 1.9 min on 16 vCPUs (AMD EPYC).", "Our DFT code, DD-RSH-CAM's screened stand-in single point with band energies (12 atoms, 36 k-points, bands at 2 k-points): 1.9 min on 16 vCPUs (AMD EPYC).", "Our DFT code, r²SCAN single point, 2 runs (12 atoms): 22 s (36 k-points) and 24 s (135 k-points) on 4 vCPUs.", "Our DFT code, r²SCAN single point with band energies, 3 runs (12 atoms): from 26 s (4×4×4 k-mesh, bands at 4 k-points) to 30 s (36 k-points, bands at 64 k-points) on 4 vCPUs (Intel Xeon), summing to 83 s.", "Our DFT code, HSE06 single point with band energies (12 atoms, 36 k-points, bands at 2 k-points): 85 s on 16 vCPUs (AMD EPYC).", "Our DFT code, r²SCAN DFPT Γ-point phonons, permittivity and Born charges with their ground state (12 atoms, 60 k-points, 6×6×6 k-mesh for the density and further k-points of its own for the field's response): 10 min on 4 vCPUs (Intel Xeon 6975P-C).", "pydefect, finite-size charge corrections, 11 runs: 2 to 3 s each on 4 vCPUs, summing to 24 s.", "Its runs, timed or not, include those on the perfect crystal, and the semilocal search for the defect's structures."]}}